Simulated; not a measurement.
{"formula": "LaRh2PtB", "space_group": "P4/mmm", "property": "plasma frequency and Fermi velocity", "method": {"name": "r²SCAN", "program": "The DFT code and BoltzTraP2 26.3.1", "known_error": "In our tests on 28 metals, its plasma frequencies missed the measured ones by 13% in the median and were mostly too high, most of all in the magnets Fe and FeSn, at 1.7 and 2.6 times the measured."}, "notes": ["BoltzTraP2 interpolated the bands from 245 irreducible k-points. The sums over the Fermi surface are at 300 K, without spin–orbit coupling. The plasma frequency is Drude's, unscreened. All electrons are taken to have one mean free path λ, which isn't calculated. Correlations that make electrons heavier are left out."], "values": {"plasma_frequency_eV": 2.55, "rms_fermi_velocity_1e5_m_per_s": 5.78, "resistivity_times_mean_free_path_1e-16_ohm_m2": 49.8, "lowest_plasma_frequency_eV": 2.14, "highest_plasma_frequency_eV": 2.73, "resistivity_times_mean_free_path_along_best_axis_1e-16_ohm_m2": 43.5, "resistivity_times_mean_free_path_along_worst_axis_1e-16_ohm_m2": 70.3}, "structure": {"cell": {"a": 4.319, "c": 4.255}, "sites": [["La", "1a", 0, 0, 0], ["Rh", "2e", 0, 0.5, 0.5], ["Pt", "1c", 0.5, 0.5, 0], ["B", "1d", 0.5, 0.5, 0.5]], "relaxed_in": "r²SCAN", "starting_structure": "a calculated one from the Open Quantum Materials Database"}, "ground_state": {"method": "r²SCAN", "program": "dft", "energy_above_hull_meV_per_atom": 44, "magnetic_order": "none"}, "notes_on_the_results": {"notes": ["The plasma frequency is 2.73 eV in the ab plane and 2.14 along c, with a root mean square of 2.55. On their own k-mesh, these sums have 0.12 states per eV and atom at the Fermi level.", "The resistivity times λ is 43.5 × 10⁻¹⁶ Ω m² in the ab plane and 70.3 along c, with a harmonic mean of 49.8."]}, "run_times": {"this_property": ["r²SCAN single point with band energies, 3 runs (5 atoms, 588 k-points): from 12 s (bands at 100 k-points) to 20 s (bands at 320 k-points) on 4 vCPUs (AMD EPYC), summing to 45 s.", "BoltzTraP2, band interpolation and Boltzmann transport, 2 runs (5 atoms, 3 bands): 6 s (100 irreducible k-points) and 6 s (245 irreducible k-points) on 4 vCPUs (AMD EPYC).", "Together these used 3.8 vCPU-minutes."]}}